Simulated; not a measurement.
{"formula": "Tl2PbBe2F8", "space_group": "R-3m", "property": "one free layer's structure and bands, and the energy to peel it off the crystal", "method": {"name": "r²SCAN+rVV10, with HSE06 for the gap that is marked so", "program": "dft", "known_error": "In our tests its exfoliation energies lay within the wide scatter of measurements for three crystals and 35% under the one measurement for a fourth, the gaps of 11 monolayers were on average a fifth narrower than tunnelling spectra give on a substrate (which itself narrows them), and the ionisation energies of three dichalcogenides were within 0.15 eV of the usual values on a substrate, so that with the narrow gaps their affinities came out 0.4 to 0.6 eV too large, while wide-gap BN's ionisation energy was 1.5 eV too small. Those tests were all without HSE06."}, "notes": ["The layer's other figures leave out spin–orbit coupling.", "The layer was relaxed with about 14 Å of vacuum between its images, keeping its symmetry, and wasn't tested for distortions or unstable vibrations. Its cell is converged to about 0.3% by its stress, with any steps made between relaxations in fixed cells.", "The space group and the ground state are the bulk crystal's, as are the sizes of the errors in the later notes, though their warnings about the method hold for the layer too.", "The remaining notes are on the crystal's structure and ground state.", "Without spin–orbit coupling, the gap in r²SCAN+rVV10 of a halide of Tl or Pb is typically about 10% too narrow.", "With spin–orbit coupling a gap in r²SCAN+rVV10 is usually too narrow, so it needn't be nearer the real one than the gap without."], "caution": "Some of these results are doubtful; see the notes after them.", "structure": {"free_layer": {"layer_group_in_its_standard_setting": "p-3m1", "cell": {"a": 5.41, "b": 5.41, "gamma": 120.0}, "columns": ["element", "x", "y", "height_Å"], "atoms": [["Tl", 0.3333, 0.6667, -2.752], ["Tl", 0.6667, 0.3333, 2.752], ["Pb", 0.0, 0.0, 0.0], ["Be", 0.6667, 0.3333, -1.333], ["Be", 0.3333, 0.6667, 1.333], ["F", 0.3569, 0.1784, -1.857], ["F", 0.8216, 0.1784, -1.857], ["F", 0.8216, 0.6431, -1.857], ["F", 0.3333, 0.6667, -0.222], ["F", 0.6667, 0.3333, 0.222], ["F", 0.1784, 0.3569, 1.857], ["F", 0.1784, 0.8216, 1.857], ["F", 0.6431, 0.8216, 1.857]], "relaxed_in": "r²SCAN+rVV10"}, "bulk_crystal": {"cell": {"a": 5.449, "c": 21.794}, "sites": [["Tl", "6c", 0, 0, 0.205], ["Pb", "3a", 0, 0, 0], ["Be", "6c", 0, 0, 0.3952], ["F", "6c", 0, 0, 0.3245], ["F", "18h", 0.1546, 0.8454, 0.5807]], "relaxed_in": "r²SCAN+rVV10", "starting_structure": "a calculated one, made by putting other elements into a structure from the Materials Project or the Crystallography Open Database and relaxing it with the learned potential PET-OMat"}}, "values": {"exfoliation_energy_meV_per_Å2": 23.3, "exfoliation_energy_meV_per_atom": 46, "layer_band_gap_eV": 5.66, "layer_gap_is_direct": null, "layer_least_direct_gap_eV": 5.69, "layer_least_direct_gap_at": "M", "layer_band_gap_hse06_eV": 6.36, "layer_band_gap_with_spin_orbit_eV": 5.23, "layer_ionisation_energy_eV": 6.92, "layer_electron_affinity_eV": 1.26, "layer_magnetic_order": "none", "layer_thickness_between_outermost_nuclei_Å": 5.5, "layer_strain_when_freed_percent": -0.7, "layer_spacing_in_the_crystal_Å": 7.26, "shortest_contact_between_layers_Å": 3.09}, "ground_state": {"method": "r²SCAN+rVV10", "program": "dft", "energy_above_hull_meV_per_atom": 0, "magnetic_order": "none"}, "notes_on_the_results": {"notes": ["The layer's gap comes out indirect, with its valence top at K and its conduction bottom at M, but by under 0.1 eV, too little for the method to settle.", "In HSE06, by the DFT code, at the same positions and without spin–orbit coupling, the layer's gap is 6.36 eV, direct or nearly so. The crystal's gap in HSE06 is 5.66 eV.", "In the DFT code's r²SCAN+rVV10, the layer's gap is 5.23 eV with spin–orbit coupling and 5.66 eV without.", "The shortest contact between the crystal's layers is Tl–F, which may be partly a chemical bond, unlike those in the van der Waals crystals of our tests."]}, "run_times": {"this_property": ["r²SCAN+rVV10 single point, 7 runs (13 atoms): from 6 s (25 k-points, cell with vacuum) to 11 s (16 k-points, cell with vacuum) on 4 vCPUs (AMD EPYC), summing to 60 s.", "r²SCAN+rVV10 single point (13 atoms, 100 k-points): 13 s on 16 vCPUs (Intel Xeon).", "r²SCAN+rVV10 relaxation in a fixed cell, 3 runs (13 atoms, 25 k-points, cell with vacuum): from 7 s (6 steps) to 11 s (5 steps) on 16 vCPUs, summing to 25 s.", "r²SCAN+rVV10 single point with band energies, 4 runs (13 atoms, 25 k-points, cell with vacuum): from 7 s to 8 s (both of those: bands at 22 k-points) on 16 vCPUs (AMD EPYC), summing to 31 s.", "HSE06 single point with band energies, 2 runs (13 atoms, bands at 3 k-points): 13 s (36 k-points) and 27 s (16 k-points, cell with vacuum) on 16 vCPUs (AMD EPYC).", "r²SCAN+rVV10+SOC single point with band energies, 2 runs (13 atoms, 16 k-points, cell with vacuum): 9 s (with a search for the band edges over many further k-points) and 14 s (bands at 10 k-points) on 16 vCPUs (AMD EPYC).", "Together these used 39 vCPU-minutes."]}}